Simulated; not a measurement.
{"formula": "Zr3OsCu", "space_group": "Cmcm", "property": "relaxed structure and formation energy", "method": {"name": "r²SCAN", "program": "dft", "known_error": "On alloys and other crystals with few anions or none in our tests, it missed measured formation enthalpies by 0.05 eV per atom and volumes by 1.5% on average. Its competing phases and elements may have used any of our builds. Put on one zero, their energies agreed within 0.13 meV per atom in nine of ten, but about one magnetic run in fifty ended in another state."}, "notes": ["A learned potential took the relaxation's first steps, and DFT finished it. No distortion of lower symmetry was looked for, except any that an order of spins or orbitals brings, so the crystal may be unstable against one.", "The values with spin–orbit coupling rest on a further run, with no atom moved. All the others leave it out.", "The hull is built from a list of measured and predicted phases of these elements, in the same method. Most of those were relaxed by a learned potential and then loosely by DFT, which in a few left the potential's cell as it was.", "In our tests the cohesive energies of 22 transition metals missed by 0.4 eV per atom on average, and a compound carries its elements' errors in proportion.", "The states at the Fermi level are averaged over about 0.1 eV.", "A label such as Zr1 counts that element's sites, in the structure's order.", "The formation energy is relative to ω-Zr (lower in r²SCAN than its usual form), hcp Os and fcc Cu.", "Our list of phases has no other structure of this formula, so none was compared."], "structure": {"cell": {"a": 4.623, "b": 17.308, "c": 4.642}, "sites": [["Zr", "4c", 0, 0.061, 0.25], ["Zr", "4c", 0, 0.2501, 0.25], ["Zr", "4c", 0, 0.4382, 0.25], ["Os", "4c", 0, 0.8427, 0.25], ["Cu", "4c", 0, 0.6555, 0.25]], "relaxed_in": "r²SCAN", "before_relaxation": {"source": "a calculated one from the Alexandria database", "space_group": "Cmcm", "cell": {"a": 4.646, "b": 17.387, "c": 4.663}, "sites": [["Zr", "4c", 0, 0.0605, 0.25], ["Zr", "4c", 0, 0.2501, 0.25], ["Zr", "4c", 0, 0.4387, 0.25], ["Os", "4c", 0, 0.8432, 0.25], ["Cu", "4c", 0, 0.6539, 0.25]]}}, "values": {"formation_energy_eV_per_atom": -0.313, "energy_above_hull_meV_per_atom": 14, "cohesive_energy_eV_per_atom": 6.13, "band_gap_eV": 0.0, "states_at_fermi_level_per_eV_per_atom": 0.8, "unenhanced_sommerfeld_coefficient_mJ_per_K2_per_mol_of_atoms": 1.88, "density_g_per_cm3": 9.43, "volume_Å3_per_atom": 18.57, "magnetic_order": "none", "formation_energy_with_spin_orbit_eV_per_atom": -0.31, "band_gap_with_spin_orbit_eV": 0.0, "states_at_fermi_level_with_spin_orbit_per_eV_per_atom": 0.82, "dimensions_of_bonding": 3, "is_polar": false, "nearest_neighbours_Å": {"Zr–Os": 2.81, "Zr–Cu": 2.83}, "neighbours": {"Zr1": "2 Cu at 2.83 Å, 2 Os at 2.86 Å and 9 Zr (4 at 3.14, 1 at 3.27 and 4 at 3.28 Å)", "Zr2": "4 Os (2 at 2.81 and 2 at 2.82 Å), 4 Cu (2 at 2.83 and 2 at 2.84 Å) and 6 Zr (1 at 3.26, 1 at 3.27 and 4 at 3.28 Å)", "Zr3": "2 Cu at 2.83 Å, 2 Os at 2.84 Å and 9 Zr at 3.14 to 3.28 Å", "Os": "8 Zr at 2.81 to 2.86 Å and 5 Cu (1 at 3.24 and 4 at 3.28 Å)", "Cu": "8 Zr (6 at 2.83 and 2 at 2.84 Å) and 5 Os (1 at 3.24 and 4 at 3.28 Å)"}, "lowest_mixture_of_other_formulas": [{"formula": "Zr2Cu", "space_group": "I4/mmm", "share_of_atoms": 0.6, "formation_energy_eV_per_atom": -0.128, "structure_is_from": "the Materials Project"}, {"formula": "ZrOs", "space_group": "Pm-3m", "share_of_atoms": 0.4, "formation_energy_eV_per_atom": -0.625, "structure_is_from": "the Materials Project"}], "energy_above_that_mixture_meV_per_atom": 14}, "notes_on_the_results": {"notes": ["The relaxed crystal is itself among the listed phases, one from Alexandria.", "No lower state came from starting with parallel or opposed spins."]}, "run_times": {"relaxation_and_ground_state": ["The learned potential PET-MAD, first guess at the structure, which DFT may not use (10 atoms): 17 s on 4 vCPUs (AMD EPYC).", "r²SCAN single point, 12 runs (10 atoms): from 6 s (48 k-points, spin-polarised) to 16 s (540 k-points) on 4 vCPUs (AMD EPYC), summing to 2.2 min.", "r²SCAN relaxation (10 atoms, 224 k-points, 6 steps): 16 s on 16 vCPUs (Intel Xeon).", "r²SCAN single point with band energies (10 atoms, 280 k-points, bands at 214 k-points): 14 s on 16 vCPUs (Intel Xeon).", "r²SCAN single point with density of states (10 atoms, 100 k-points, 800-point k-mesh for the density of states): 16 s on 16 vCPUs (Intel Xeon).", "r²SCAN+SOC single point with density of states (10 atoms, 100 k-points, 800-point k-mesh for the density of states): 70 s on 16 vCPUs (Intel Xeon).", "Together these used 41 vCPU-minutes."]}}